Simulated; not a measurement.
{"formula": "Ra2MgTeO6", "space_group": "Fm-3m", "property": "refractive index and optical absorption", "method": {"name": "r²SCAN by independent particles, moved to HSE06's gap, without excitons, local fields, phonons or spin–orbit coupling", "program": "dft", "known_error": "In our tests on 54 crystals with direct gaps over 1.2 eV, it missed the refractive index measured below the gap by 3% on average, while Abbe numbers were about a quarter too high, and absorption near the edge was often only half the measured."}, "notes": ["If p, d or f levels of Te form a band edge, spin–orbit coupling mixes them, which can brighten a weak or forbidden transition, though not one that parity forbids.", "The onsets share the error of HSE06's gap. In our tests on 150 semiconductors to which it gave 1 to 4 eV, HSE06 missed the measured gap by 0.3 eV on average, and was up to about 1 eV too narrow in ionic ones.", "The remaining notes are on the crystal's structure and ground state.", "Nearly all the compounds of Ra from which the hull is built are copies of like elements' compounds, so a missing competing phase is likelier than usual.", "The gap in r²SCAN is typically 20 to 30% too narrow, by our tests."], "values": {"refractive_index_at_long_wavelengths": 1.93, "electronic_permittivity": 3.74, "refractive_index_at_589_nm": 1.97, "abbe_number": 39, "onset_of_direct_absorption_at_1_per_μm_eV": 3.9, "onset_above_band_gap_eV": 0.34, "onset_of_direct_absorption_at_10_per_μm_eV": 5.46, "direct_absorption_at_589_nm_per_μm": 0, "efficiency_of_an_ideal_solar_cell_0.5_μm_thick_by_direct_absorption_percent": 0.2}, "structure": {"cell": {"a": 8.277}, "sites": [["Ra", "8c", 0.25, 0.25, 0.25], ["Mg", "4a", 0, 0, 0], ["Te", "4b", 0.5, 0.5, 0.5], ["O", "24e", 0.264, 0, 0]], "relaxed_in": "r²SCAN", "starting_structure": "a guess, made by putting other elements into another crystal's structure, with its cell estimated from like compounds, by learned potentials and a fit to DFT's volumes"}, "ground_state": {"method": "r²SCAN", "program": "dft", "energy_above_hull_meV_per_atom": 0, "magnetic_order": "none"}, "notes_on_the_results": {"notes": ["Every transition is moved up by 1.01 eV, which makes the least direct gap 3.57 eV, as in HSE06. That is also its band gap.", "The transition across r²SCAN's least direct gap, at Γ, is forbidden or nearly so: its Kane energy 2|p|²/m is under 0.01 eV. The first transition at that point whose mean Kane energy is 1 eV or more lies 0.33 eV higher.", "Direct absorption that is under 1 per μm, but can still matter in a thick piece, begins at the least direct gap of 3.57 eV.", "Up to 11 eV, the mean ε₂, smoothed by 0.1 eV, has peaks of 0.89 at 5.9 eV and 6.5 at 10.2 eV."]}, "run_times": {"this_property": ["HSE06 single point (10 atoms, 4×4×4 k-mesh): 7 s on 16 vCPUs (AMD EPYC).", "r²SCAN single point with independent-particle optics, 2 runs (10 atoms, 5×5×5 k-mesh): 10 s (1 k-point for the optics, 27 empty bands) and 76 s (41 empty bands, k·p interpolation between the k-points) on 4 vCPUs (Intel Xeon).", "Together these used 7.6 vCPU-minutes."]}}